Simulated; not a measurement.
{"formula": "K3CuF6", "space_group": "P-1", "property": "Bader charges", "method": {"name": "r²SCAN, with Bader's analysis of the density", "program": "our DFT code", "known_error": "In our tests on over 100 crystals, our DFT code's and VASP's mean charges of an element differed by 0.01 e in the median, and by about 0.3 e at most, in perchlorates, where our DFT code's match a calculation with all the electrons."}, "notes": ["A Bader charge is not an oxidation state: in a salt it's usually smaller, and in an alloy it also counts how the atoms share the space.", "Our own script averages the atoms' charges, and gives any maximum of the density on a bond between two like atoms of a non-metal or metalloid to those atoms.", "The remaining notes are on the crystal's structure and ground state.", "r²SCAN can choose the wrong magnetic order, or give one to a crystal that really has none."], "caution": "The crystal's structure or ground state is in some doubt; see the notes after the results.", "values": {"mean_charges_e": {"K": 0.9, "Cu": 1.75, "F": -0.74}, "mean_basin_volumes_Å3": {"K": 19.5, "Cu": 7.0, "F": 15.7}}, "structure": {"cell": {"a": 5.935, "b": 5.992, "c": 6.156, "alpha": 62, "beta": 61.7, "gamma": 60.52}, "sites": [["K", "1a", 0, 0, 0], ["K", "2i", 0.2481, 0.2493, 0.2679], ["Cu", "1h", 0.5, 0.5, 0.5], ["F", "2i", 0.2371, 0.3308, 0.6679], ["F", "2i", 0.2436, 0.7831, 0.6449], ["F", "2i", 0.3789, 0.6893, 0.2048]], "relaxed_in": "r²SCAN", "starting_structure": "a calculated one from the Alexandria database"}, "ground_state": {"method": "r²SCAN", "program": "our DFT code", "energy_above_hull_meV_per_atom": 0, "magnetic_order": "antiferromagnetic"}, "notes_on_the_results": {"notes": ["The remaining notes are on the crystal's structure and ground state.", "Without a U, the gap in r²SCAN of a compound with moments on an open d shell can be several times too narrow."]}, "run_times": {"this_property": ["Our DFT code, r²SCAN single point with Bader charges (20 atoms, 126 k-points, spin-polarised): 96 s on 16 vCPUs (Intel Xeon)."]}}